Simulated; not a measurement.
{"formula": "Y10Mg3Ru", "space_group": "P6_3/mmc", "property": "electric field gradients and quadrupole couplings", "method": {"name": "r²SCAN", "program": "dft", "known_error": "These runs use the DFT code's usual PAW data, as the ground state did."}, "notes": ["The gradients are for atoms at rest. Vzz is the tensor's principal value of largest size. A coupling is the size of eQVzz/h, for the isotope's tabulated quadrupole moment Q (Stone, IAEA, INDC(NDS)-0833, 2021). A site's number counts its element's sites in the structure's order."], "caution": "Some of these results are doubtful; see the notes after them.", "values": {"sites": {"Y1": {"Vzz_1e21_V_per_m2": -1.51, "asymmetry": 0.12}, "Y2": {"Vzz_1e21_V_per_m2": 1.51, "asymmetry": 0.03}, "Y3": {"Vzz_1e21_V_per_m2": -4.46, "asymmetry": 0.03}, "Mg": {"Vzz_1e21_V_per_m2": -0.38, "asymmetry": 0.12, "Vzz_axis": "along c", "isotope": "25Mg", "quadrupole_coupling_size_MHz": 1.83, "highest_NQR_line_MHz": 0.549}, "Ru": {"Vzz_1e21_V_per_m2": 10.2, "asymmetry": 0.07, "isotope": "101Ru", "quadrupole_coupling_size_MHz": 113, "highest_NQR_line_MHz": 33.9}}}, "structure": {"cell": {"a": 9.752, "c": 10.009}, "sites": [["Y", "2a", 0, 0, 0], ["Y", "6h", 0.5416, 0.0832, 0.25], ["Y", "12k", 0.2116, 0.4232, 0.0607], ["Mg", "6h", 0.8882, 0.7764, 0.25], ["Ru", "2c", "1/3", "2/3", 0.25]], "relaxed_in": "r²SCAN", "starting_structure": "a guess, made by putting other elements into another crystal's structure, and relaxing or resizing it with learned potentials"}, "ground_state": {"method": "r²SCAN", "program": "dft", "energy_above_hull_meV_per_atom": 18, "magnetic_order": "antiferromagnetic"}, "notes_on_the_results": {"notes": ["At Y1, Y2, Y3 and Ru, a coarser mesh of k-points may change the gradient by up to a quarter, or by 0.04 × 10²¹ V/m² where it is small.", "The gradients are those of the magnetic state, whose order, uneven filling of the orbitals or slight distortion can give a site a gradient or an asymmetry that the structure's symmetry forbids. Where it makes a site's atoms differ, the largest is given. Vzz runs from −0.38 to −0.35 at Mg. An NQR line leaves out the hyperfine field of that order, which would split it.", "The remaining notes are on the crystal's structure and ground state.", "DFT often gives a metal weak moments that the real one lacks, so this one's may not be real."]}, "run_times": {"this_property": ["r²SCAN single point with electric field gradients (56 atoms, 64 k-points, spin-polarised): 4.9 min on 16 vCPUs (Intel Xeon).", "r²SCAN single point with electric field gradients on a coarser k-mesh as a check (56 atoms, 36 k-points, spin-polarised): 6.2 min on 16 vCPUs (Intel Xeon).", "Together these used 3.0 vCPU-hours."]}}